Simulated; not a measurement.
{"series": "AlN with n Zn on cation sites and n Zr on cation sites, in a cell of 48 formula units, as a film at +1% strain", "what_changes": "the number n", "about": "These values are gathered from the members' own records, and the series may have further members that aren't given here. A pair of members is compared in the methods that have both. The methods disagree on it if two put it in opposite orders, each by more than any stated margin, and it's otherwise too close to tell if one is within that margin. Signs are counted likewise. A percentage is null where the mean size is within the margin. Agreement between methods doesn't show that they're right.", "quantities": [{"quantity": "the wurtzite phase's gap, in eV", "methods_and_checks": ["DFT, from structures that the learned potential PET-MAD proposed. Each semilocal functional has its own relaxations, and any other method is a single point on those of r²SCAN+rVV10. A film is a bulk cell, strained from its own composition's stress-free wurtzite phase. The gap counts a defect's level. The nearest checks against measurements follow. The HSE06 gap, against AlScN, AlBN, AlYN and ZnMgO films: 12% off on 13 values (mark 10%); the changes are 39% off; 7 of 8 go the right way. This missed our marks."], "members": [{"member": "n = 0 (Al48N48)", "r²SCAN+rVV10": 4.68, "r²SCAN": 4.69, "PBEsol": 3.91, "LDA": 4.21, "HSE06": 5.41, "G₀W₀@r²SCAN": 6.19}, {"member": "n = 4 (Al40Zn4Zr4N48)", "r²SCAN+rVV10": 2.67, "r²SCAN": 2.69, "PBEsol": 2.31, "LDA": 2.29, "HSE06": 3.5}, {"member": "n = 8 (Al32Zn8Zr8N48)", "r²SCAN+rVV10": 2.14, "r²SCAN": 2.17, "PBEsol": 1.81, "LDA": 1.75, "HSE06": 2.97}], "agreement": {"margin": 0.03, "all methods": {"on_each_member's_sign": {"agree": 3, "disagree": 0}, "on_each_pair's_order": {"agree": 3, "disagree": 0}}, "r²SCAN against r²SCAN+rVV10": {"on_each_member's_sign": {"agree": 3, "disagree": 0}, "on_each_pair's_order": {"agree": 3, "disagree": 0}, "mean_difference": 0.02, "mean_absolute_difference_as_percent_of_the_mean_size": 0.6, "mean_absolute_difference_in_changes_between_members_as_percent_of_their_mean_size": 0.8}, "PBEsol against r²SCAN+rVV10": {"on_each_member's_sign": {"agree": 3, "disagree": 0}, "on_each_pair's_order": {"agree": 3, "disagree": 0}, "mean_difference": -0.487, "mean_absolute_difference_as_percent_of_the_mean_size": 15.4, "mean_absolute_difference_in_changes_between_members_as_percent_of_their_mean_size": 17.3}, "LDA against r²SCAN+rVV10": {"on_each_member's_sign": {"agree": 3, "disagree": 0}, "on_each_pair's_order": {"agree": 3, "disagree": 0}, "mean_difference": -0.413, "mean_absolute_difference_as_percent_of_the_mean_size": 13.1, "mean_absolute_difference_in_changes_between_members_as_percent_of_their_mean_size": 3.5}, "HSE06 against r²SCAN+rVV10": {"on_each_member's_sign": {"agree": 3, "disagree": 0}, "on_each_pair's_order": {"agree": 3, "disagree": 0}, "mean_difference": 0.797, "mean_absolute_difference_as_percent_of_the_mean_size": 25.2, "mean_absolute_difference_in_changes_between_members_as_percent_of_their_mean_size": 3.9}}}, {"quantity": "the barrier to uniform reversal by the layered hexagonal structure, in meV per formula unit", "methods_and_checks": ["DFT, from structures that the learned potential PET-MAD proposed. Each semilocal functional has its own relaxations, and any other method is a single point on those of r²SCAN+rVV10. A film is a bulk cell, strained from its own composition's stress-free wurtzite phase. A barrier is its top over the starting state, so it leaves out the larger climb from any lower structure on the way. Barriers have no measured values. The nearest checks against measurements follow, for r²SCAN+rVV10. The steepest slope of a uniform reversal's energy against its polarisation, in stress-free cells, against alloy films' coercive fields: 4.0 times as large on 9 values (mark 50%). This missed our marks. In clamped AlScN it's 6 times. Films switch by nuclei and moving walls. That slope's relative changes, against those of coercive fields: the changes are 39% off; 12 of 14 go the right way. This met our marks."], "members": [{"member": "n = 0 (Al48N48)", "r²SCAN+rVV10": 356.3, "r²SCAN": 363.1, "PBEsol": 321.0, "LDA": 325.9, "HSE06": 353.6, "RPA@r²SCAN": 359.3}, {"member": "n = 4 (Al40Zn4Zr4N48)", "r²SCAN+rVV10": 292.0, "r²SCAN": 297.8, "PBEsol": 257.3, "LDA": 261.8, "HSE06": 288.8}, {"member": "n = 8 (Al32Zn8Zr8N48)", "r²SCAN+rVV10": 254.5, "r²SCAN": 260.5, "PBEsol": 220.1, "LDA": 224.1, "HSE06": 253.3}], "agreement": {"margin": 2.0, "all methods": {"on_each_member's_sign": {"agree": 3, "disagree": 0}, "on_each_pair's_order": {"agree": 3, "disagree": 0}}, "r²SCAN against r²SCAN+rVV10": {"on_each_member's_sign": {"agree": 3, "disagree": 0}, "on_each_pair's_order": {"agree": 3, "disagree": 0}, "mean_difference": 6.2, "mean_absolute_difference_as_percent_of_the_mean_size": 2.1, "mean_absolute_difference_in_changes_between_members_as_percent_of_their_mean_size": 1.0}, "PBEsol against r²SCAN+rVV10": {"on_each_member's_sign": {"agree": 3, "disagree": 0}, "on_each_pair's_order": {"agree": 3, "disagree": 0}, "mean_difference": -34.8, "mean_absolute_difference_as_percent_of_the_mean_size": 11.6, "mean_absolute_difference_in_changes_between_members_as_percent_of_their_mean_size": 0.9}, "LDA against r²SCAN+rVV10": {"on_each_member's_sign": {"agree": 3, "disagree": 0}, "on_each_pair's_order": {"agree": 3, "disagree": 0}, "mean_difference": -30.3, "mean_absolute_difference_as_percent_of_the_mean_size": 10.1, "mean_absolute_difference_in_changes_between_members_as_percent_of_their_mean_size": 0.2}, "HSE06 against r²SCAN+rVV10": {"on_each_member's_sign": {"agree": 3, "disagree": 0}, "on_each_pair's_order": {"agree": 3, "disagree": 0}, "mean_difference": -2.37, "mean_absolute_difference_as_percent_of_the_mean_size": 0.8, "mean_absolute_difference_in_changes_between_members_as_percent_of_their_mean_size": 2.0}}}, {"quantity": "the barrier on the lowest free path found, in meV per formula unit", "methods_and_checks": ["DFT, from structures that the learned potential PET-MAD proposed. Each semilocal functional has its own relaxations, and any other method is a single point on those of r²SCAN+rVV10. A film is a bulk cell, strained from its own composition's stress-free wurtzite phase. A barrier is its top over the starting state, so it leaves out the larger climb from any lower structure on the way. On a free path the rows of atoms needn't reverse in step, so its barrier depends on the cell's size. The main method is r²SCAN+rVV10. The other methods have only the saddle that is highest in the main one. Barriers have no measured values. The nearest checks against measurements follow, for r²SCAN+rVV10. The steepest slope of a uniform reversal's energy against its polarisation, in stress-free cells, against alloy films' coercive fields: 4.0 times as large on 9 values (mark 50%). This missed our marks. In clamped AlScN it's 6 times. Films switch by nuclei and moving walls. That slope's relative changes, against those of coercive fields: the changes are 39% off; 12 of 14 go the right way. This met our marks."], "members": [{"member": "n = 0 (Al48N48)", "r²SCAN+rVV10": 91.8, "r²SCAN": 88.4, "PBEsol": 89.2, "LDA": 92.5, "HSE06": 89.1}, {"member": "n = 4 (Al40Zn4Zr4N48)", "r²SCAN+rVV10": 80.6, "r²SCAN": 78.0, "PBEsol": 77.3, "LDA": 79.9, "HSE06": 78.2}, {"member": "n = 8 (Al32Zn8Zr8N48)", "r²SCAN+rVV10": 67.1, "r²SCAN": 65.7, "PBEsol": 62.5, "LDA": 63.7, "HSE06": 65.7}], "agreement": {"margin": 2.0, "all methods": {"on_each_member's_sign": {"agree": 3, "disagree": 0}, "on_each_pair's_order": {"agree": 3, "disagree": 0}}, "r²SCAN against r²SCAN+rVV10": {"on_each_member's_sign": {"agree": 3, "disagree": 0}, "on_each_pair's_order": {"agree": 3, "disagree": 0}, "mean_difference": -2.47, "mean_absolute_difference_as_percent_of_the_mean_size": 3.1, "mean_absolute_difference_in_changes_between_members_as_percent_of_their_mean_size": 8.1}, "PBEsol against r²SCAN+rVV10": {"on_each_member's_sign": {"agree": 3, "disagree": 0}, "on_each_pair's_order": {"agree": 3, "disagree": 0}, "mean_difference": -3.5, "mean_absolute_difference_as_percent_of_the_mean_size": 4.4, "mean_absolute_difference_in_changes_between_members_as_percent_of_their_mean_size": 8.1}, "LDA against r²SCAN+rVV10": {"on_each_member's_sign": {"agree": 3, "disagree": 0}, "on_each_pair's_order": {"agree": 3, "disagree": 0}, "mean_difference": -1.13, "mean_absolute_difference_as_percent_of_the_mean_size": 2.0, "mean_absolute_difference_in_changes_between_members_as_percent_of_their_mean_size": 16.6}, "HSE06 against r²SCAN+rVV10": {"on_each_member's_sign": {"agree": 3, "disagree": 0}, "on_each_pair's_order": {"agree": 3, "disagree": 0}, "mean_difference": -2.17, "mean_absolute_difference_as_percent_of_the_mean_size": 2.7, "mean_absolute_difference_in_changes_between_members_as_percent_of_their_mean_size": 5.3}}}, {"quantity": "the polarisation that reverses by the layered hexagonal structure, in μC/cm²", "methods_and_checks": ["DFT, from structures that the learned potential PET-MAD proposed. Each semilocal functional has its own relaxations, and any other method is a single point on those of r²SCAN+rVV10. A film is a bulk cell, strained from its own composition's stress-free wurtzite phase. The nearest checks against measurements follow, for r²SCAN+rVV10. The polarisation, against the remanent one of AlScN, AlBN, AlYN, AlGdN, GaScN and ZnMgO films: 7% off on 15 values (mark 10%); the changes are 37% off; 6 of 6 go the right way. This met our marks."], "members": [{"member": "n = 0 (Al48N48)", "r²SCAN+rVV10": 130.3, "r²SCAN": 130.0, "PBEsol": 128.9, "LDA": 131.0}, {"member": "n = 4 (Al40Zn4Zr4N48)", "r²SCAN+rVV10": 120.0, "r²SCAN": 120.0, "PBEsol": 118.6, "LDA": 120.3}, {"member": "n = 8 (Al32Zn8Zr8N48)", "r²SCAN+rVV10": 113.3, "r²SCAN": 113.5, "PBEsol": 111.8, "LDA": 112.9}], "agreement": {"margin": 0.3, "all methods": {"on_each_member's_sign": {"agree": 3, "disagree": 0}, "on_each_pair's_order": {"agree": 3, "disagree": 0}}, "r²SCAN against r²SCAN+rVV10": {"on_each_member's_sign": {"agree": 3, "disagree": 0}, "on_each_pair's_order": {"agree": 3, "disagree": 0}, "mean_difference": -0.0333, "mean_absolute_difference_as_percent_of_the_mean_size": 0.1, "mean_absolute_difference_in_changes_between_members_as_percent_of_their_mean_size": 2.9}, "PBEsol against r²SCAN+rVV10": {"on_each_member's_sign": {"agree": 3, "disagree": 0}, "on_each_pair's_order": {"agree": 3, "disagree": 0}, "mean_difference": -1.43, "mean_absolute_difference_as_percent_of_the_mean_size": 1.2, "mean_absolute_difference_in_changes_between_members_as_percent_of_their_mean_size": 0.6}, "LDA against r²SCAN+rVV10": {"on_each_member's_sign": {"agree": 3, "disagree": 0}, "on_each_pair's_order": {"agree": 3, "disagree": 0}, "mean_difference": 0.2, "mean_absolute_difference_as_percent_of_the_mean_size": 0.4, "mean_absolute_difference_in_changes_between_members_as_percent_of_their_mean_size": 6.5}}}]}